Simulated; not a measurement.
{"formula": "Ti8ON4", "space_group": "P-4m2", "property": "optical response and colour of a metal", "method": {"name": "r²SCAN", "program": "dft", "known_error": "In our tests on 21 metals, its reflectance near 633 nm missed the measured one by 4 percentage points in the median, but by 19 to 28 in copper, TiN and AuAl₂, and in an earlier test by 38 in VN."}, "notes": ["The spectrum is that of independent particles, without local fields or spin–orbit coupling. The free electrons' damping isn't calculated, but taken as 0.1 eV. The transitions between bands are smeared by 0.1 eV, and their lifetimes, which would smooth peaks and dips, are left out.", "A reflectance is a flat surface's at normal incidence, and the colour is that of its mirror reflection in daylight. They and ε are means over polarisations. The film is free-standing and has that mean ε, and the sunlight is AM1.5G. The sphere is far smaller than the wavelength, and a value for a range is a mean over photon energy.", "The lowest plasmon is taken as the first energy at which ε₁ rises through zero with an ε₂ under 2, or under 5 if that zero is sharp. The strongest peak of energy loss can lie far higher. Over 8 eV ε₁ often grazes zero, so the plasmon can be many eV wide, and another zero could have counted. Its energy hasn't been tested against measurement."], "values": {"unscreened_plasma_energy_of_free_electrons_eV": 2.9, "least_unscreened_plasma_energy_over_polarisations_eV": 2.85, "polarisation_of_plasmon_and_onset": "none, as they are those of the mean ε", "lowest_plasmon_eV": 14.42, "interband_onset_eV": null, "reflectance_percent": {"450 nm": 52, "550 nm": 55, "633 nm": 57, "650 nm": 58}, "permittivity_at_633_nm": {"ε1": -4.8, "ε2": 18}, "interband_ε2": {"0.5 eV": 71, "0.75 eV": 58, "1 eV": 46, "1.25 eV": 35, "1.5 eV": 29, "2 eV": 18, "3 eV": 12, "5 eV": 8.1}, "plasmonic_quality_−ε1/ε2_at_633_nm": 0.27, "colour_CIELAB": {"L*": 79, "a*": 1, "b*": 2, "C*": 3}, "sunlight_absorbed_by_an_opaque_piece_percent": 40, "daylight_through_a_10_nm_film_percent": 27, "width_of_hyperbolic_range_eV": 0.0, "absorption_of_a_small_sphere_in_water_um2_per_um3": {"400 to 700 nm": 18, "700 to 1350 nm": 4.7}, "mean_interband_ε2_from_800_to_2500_nm": 46}, "structure": {"cell": {"a": 4.19, "c": 8.52}, "sites": [["Ti", "2e", 0, 0, 0.2495], ["Ti", "2f", 0.5, 0.5, 0.2566], ["Ti", "2g", 0, 0.5, 0.0122], ["Ti", "2g", 0, 0.5, 0.484], ["O", "1a", 0, 0, 0], ["N", "1c", 0.5, 0.5, 0.5], ["N", "1d", 0, 0, 0.5], ["N", "2g", 0, 0.5, 0.2497]], "relaxed_in": "r²SCAN", "starting_structure": "a calculated one, made by putting other elements into a structure from the Materials Project or the Crystallography Open Database and relaxing it with the learned potential PET-OMat"}, "ground_state": {"method": "r²SCAN", "program": "dft", "energy_above_hull_meV_per_atom": 53, "magnetic_order": "none"}, "notes_on_the_results": {"notes": ["The free electrons' plasma energy is 2.90 eV (2.8 across c and 3.0 along c). The mean ε₁ first rises through zero at 4.12 eV, but with an ε₂ of 6.1 that is too damped to count as a plasmon. The lowest zero that is sharp, or has little loss, is the plasmon at 14.42 eV.", "Up to 8 eV, the mean ε₂ of the transitions between bands has a local peak of 8.0 at 5.0 eV. It is already over 1 at 0.3 eV, the lowest energy that is looked at, so no onset is given. A clear window, in which it stays under 1 just above the plasmon, is looked for only where the plasmon lies under 5 eV.", "At 633 nm, by axis, ε is −1.3 + 17i across c and −12 + 21i along c. Depending on the polarisation, it reflects 53% across c and 67% along c, a contrast of 14 points.", "Between 0.5 and 5 eV, a small sphere of it in water absorbs with its most prominent peak at 3.96 eV, where its cross-section for each volume is 57 μm² per μm³ and ε is −0.95 + 6.3i for the polarisation that absorbs most. The sphere's plasmon needs ε₁ near −3.5 and a small ε₂.", "From 6.67 eV to 7.47 eV, ε₁ is negative for one polarisation and positive for another, and that is the widest of several such stretches. But to count as hyperbolic it has to be larger in size than ε₂ in both, and no such range is 0.05 eV wide. Within that stretch it comes nearest at 6.92 eV, where ε is −0.40 + 5.2i across c and 0.55 + 5.5i along c."]}, "run_times": {"this_property": ["r²SCAN single point with independent-particle optics (13 atoms, 384 k-points, 89 empty bands): 67 min on 4 vCPUs (AMD EPYC)."]}}